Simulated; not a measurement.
{"formula": "RbCaInBr6", "space_group": "P-31c", "property": "refractive index and optical absorption", "method": {"name": "r²SCAN+rVV10 by independent particles, moved to HSE06's gap, without excitons, local fields, phonons or spin–orbit coupling", "program": "dft", "known_error": "In our tests on 54 crystals with direct gaps over 1.2 eV, it missed the refractive index measured below the gap by 3% on average, while Abbe numbers were about a quarter too high, and absorption near the edge was often only half the measured."}, "notes": ["The onsets rest on HSE06's gap, which is too narrow in such halides, and leave out excitons, which lower a real edge and so take back part of that error. In our tests on five, that gap lay from 1.5 eV under the measured edge of absorption to 0.3 above it.", "The remaining notes are on the crystal's structure and ground state.", "The gap of a halide in r²SCAN+rVV10 is typically 25 to 35% too narrow, by our tests."], "caution": "Some of these results are doubtful; see the notes after them.", "values": {"refractive_index_at_long_wavelengths": 1.76, "electronic_permittivity": 3.1, "refractive_index_at_589_nm": 1.8, "refractive_index_at_589_nm_by_polarisation": {"across c": 1.81, "along c": 1.79}, "birefringence_at_long_wavelengths": 0.015, "birefringence_at_589_nm": 0.019, "abbe_number": 26, "onset_of_direct_absorption_at_1_per_μm_eV": 4.24, "onset_above_band_gap_eV": 0.12, "onset_of_direct_absorption_at_10_per_μm_eV": 4.45, "direct_absorption_at_589_nm_per_μm": 0, "efficiency_of_an_ideal_solar_cell_0.5_μm_thick_by_direct_absorption_percent": 0.0}, "structure": {"cell": {"a": 7.253, "c": 14.361}, "sites": [["Rb", "2b", 0, 0, 0], ["Ca", "2c", "1/3", "2/3", 0.25], ["In", "2d", "2/3", "1/3", 0.25], ["Br", "12i", 0.0199, 0.3822, 0.6393]], "relaxed_in": "r²SCAN+rVV10", "starting_structure": "a calculated one from the Alexandria database"}, "ground_state": {"method": "r²SCAN+rVV10", "program": "dft", "energy_above_hull_meV_per_atom": 28, "magnetic_order": "none"}, "notes_on_the_results": {"notes": ["Every transition is moved up by 0.71 eV, which makes the least direct gap 4.14 eV, as in HSE06. That is also its band gap, to within 0.02 eV.", "The transition across r²SCAN+rVV10's least direct gap, at Γ, is weak: its Kane energy 2|p|²/m is 0.27 eV, as a mean over polarisations (0.40 across c and 0.00 along c). That is summed over the 2 transitions within about 0.03 eV of the lowest. The first transition at that point whose mean Kane energy is 1 eV or more lies 0.14 eV higher.", "The polarisations' onsets lie close together: their spread, from where one reaches 1 per μm to where all do, is 0.01 eV.", "Up to 11 eV, the mean ε₂, smoothed by 0.1 eV, has peaks of 1.5 at 4.6 eV, 5.6 at 6.6 eV and 5.9 at 8.0 eV.", "Spin–orbit coupling, which is left out, narrows the least direct gap by 0.15 eV, and may move the onsets by as much."]}, "run_times": {"this_property": ["HSE06 single point with band energies (18 atoms, 12 k-points, bands at 2 k-points): 34 s on 16 vCPUs (Intel Xeon).", "r²SCAN+rVV10 single point with independent-particle optics (18 atoms, 32 k-points, 195 bands, k·p interpolation between the k-points): 2.9 min on 4 vCPUs (Intel Xeon).", "r²SCAN+rVV10 single point with independent-particle optics (18 atoms, 32 k-points, 1 k-point for the optics, 54 empty bands): 30 s on 4 vCPUs (AMD EPYC).", "Together these used 23 vCPU-minutes."]}}